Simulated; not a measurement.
{"formula": "Sr2NiPd3As4", "space_group": "P-4m2", "property": "Bader charges", "method": {"name": "r²SCAN, with Bader's analysis of the density", "program": "our DFT code", "known_error": "In our tests on over 100 crystals, our DFT code's and VASP's mean charges of an element differed by 0.01 e in the median, and by about 0.3 e at most, in perchlorates, where our DFT code's match a calculation with all the electrons."}, "notes": ["Sites are numbered by element in the order of the structure's list, and are given only where an element's atoms differ by 0.05 e or more.", "A Bader charge is not an oxidation state: in a salt it's usually smaller, and in an alloy it also counts how the atoms share the space.", "Our own script averages the atoms' charges, and gives any maximum of the density on a bond between two like atoms of a non-metal or metalloid to those atoms.", "Electrons between the atoms, as in an electride, count as an atom's unless the density has a maximum there."], "values": {"mean_charges_e": {"Sr": 1.43, "Ni": 0.02, "Pd": -0.42, "As": -0.4}, "charges_of_unlike_sites_e": {"Pd1": -0.37, "Pd2": -0.45, "As1": -0.25, "As2": -0.25, "As3": -0.55}, "mean_basin_volumes_Å3": {"Sr": 18.0, "Ni": 15.2, "Pd": 19.8, "As": 21.0}}, "structure": {"cell": {"a": 4.41, "c": 10.002}, "sites": [["Sr", "2g", 0, 0.5, 0.2482], ["Ni", "1a", 0, 0, 0], ["Pd", "1b", 0.5, 0.5, 0], ["Pd", "2g", 0, 0.5, 0.6253], ["As", "1c", 0.5, 0.5, 0.5], ["As", "1d", 0, 0, 0.5], ["As", "2g", 0, 0.5, 0.8792]], "relaxed_in": "r²SCAN", "starting_structure": "a calculated one from the Alexandria database"}, "ground_state": {"method": "r²SCAN", "program": "our DFT code", "energy_above_hull_meV_per_atom": 51, "magnetic_order": "none"}, "run_times": {"this_property": ["Our DFT code, r²SCAN single point with Bader charges (10 atoms, 486 k-points): 64 s on 4 vCPUs (AMD EPYC)."]}}